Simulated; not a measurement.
{"film": "amorphous In–Ga–Zn oxide (In:Ga:Zn = 2:3:1)", "defect": "one added H", "method": "Plane-wave PAW DFT in VASP 6.6.1, with the potentials In_d, Ga_d_GW, Zn, O and H, at 450 eV, in a periodic amorphous cell of about 72 metal atoms, made self-consistent at the one k-point (¼, ¼, ¼). Each run begins with a rough one in PBEsol, which in a charged cell gives a BRMIX warning, as it starts from neutral atoms. Every run is a single point at a structure that r²SCAN relaxed in our DFT code, in a cell that a learned potential had quenched. A defect's structure is a minimum from a search about one site. It needn't be the lowest there, nor its charge the stable one. The cell has one defect for about 100 O, and a uniform background cancels any charge. Its O are matched to the perfect film's by the least movement, which also names any vacant site, and a distance from the defect is from the nearest of that site and its H. r²SCAN and LAK are meta-GGAs, and HSE06 is a screened hybrid. A quadrupole coupling, as NMR sees it, is C_Q = eQV_zz/h, where V_zz is the largest principal value in size of the electric field gradient at the nucleus, with the atoms at rest and no spin. η is that tensor's asymmetry, from 0 to 1, and near 1 the sign of C_Q means little. Q is 2.85783 for ²H, −25.58 for ¹⁷O, 772 for ¹¹⁵In, 107 for ⁷¹Ga and 122 for ⁶⁷Zn, in mb (Pyykkö, Mol. Phys. 116, 1328, 2018), the last good to 8%. The cores are frozen, so their polarisation is left out. The atoms described are any H, any hydroxyl's O, the nearest metal to any H on metal and, where electrons are trapped, the nearby metal or pair of metals whose spheres gain most s electrons in r²SCAN. Beside an H, those must also match the metals that hold the electrons in our DFT code. If that leaves no O or no metal, the most changed one is added, which is that within 4 Å whose 1s level the defect moves most, up or down. In, Ga and Zn count as bonded to O within 2.65, 2.35 and 2.5 Å, and to H within 2.45, 2.2 and 2.25, and H to O within 1.3.", "film's_making": "The film is modelled by 8 cubic, periodic and stoichiometric cells of 174 atoms, with no surface and no hydrogen of their own. A learned potential cooled each from a melt, at 10 K/ps from 1,900 to 700 K, at no pressure. r²SCAN relaxed the cells to zero pressure, though a cube keeps a shear stress of about 1 GPa, and aged them: it put a vacancy (neutral, and +2) or a proton at each O, or a hydride beside each metal atom, relaxed, undid that and relaxed again, and kept any form that was over 0.04 eV lower with no O–O or metal–metal bond. A wider search can still find lower ones. A sputtered or ALD film isn't made so, and its structure may differ.", "known_errors": "Against PySCF's r²SCAN with all electrons in 11 small molecules, the gradients at In, Ga and Zn were on average 10 to 12% too small with the usual potentials, and 2 to 4% with semicore ones, which free the next s and p shells. With either they were about 4% too small at O, and 3% too large at H. In four cells of amorphous InGaZnO₄, semicore potentials raised In's by 10%, Ga's by 9% and Zn's by 4%. No value here is corrected for that. In five defects' cells with the usual potentials, a cutoff of 600 eV or four k-points moved an element's in r²SCAN by under 1% on average. No larger cell was tried, and no second code has repeated a film.", "lab_check": "Against seven measured couplings of Zn, Ga and O in crystalline oxides and hydroxides, r²SCAN's median miss was 20%, which misses our bar of 15%, LAK's 20% and HSE06's 18%. r²SCAN's were 20 to 26% too small at three Ga, 43% at the one Zn, and up to 17% too large at three O. With semicore potentials, which we tried afterwards, its median miss was 18%. We found none at In or H, or in a film.", "series": "Quadrupole couplings: added H atoms in amorphous In–Ga–Zn oxide (In:Ga:Zn = 2:3:1)", "cell": {"name": "cell 3, site 127", "atoms_with_no_defect": "In24 Ga36 Zn12 O102", "side_Å": 12.95, "film's_density_g/cm³": 5.81}, "charge": "−1", "hydrogen_is": "a hydroxyl", "atoms_within_4_Å_of_the_defect_or_described_below,_by_their_numbers_in_this_cell,_xyz_in_Å": "H 174: 0.00 0.00 0.00; O 75: -0.54 0.39 0.70; O 154: 0.14 -1.33 -1.70; Ga 37: -2.33 -0.24 1.02; Ga 51: -0.06 1.94 1.68; O 149: 0.72 1.76 -1.81; Ga 29: -0.11 0.33 -2.76; O 167: -1.93 0.06 -2.35; O 121: 3.01 0.47 -0.03; O 127: -2.39 -1.97 0.03; Ga 43: 1.82 -1.82 -2.20; Zn 60: 2.63 1.18 -1.80; O 170: 1.69 2.57 1.61; In 4: -1.01 -3.07 -1.29; Zn 62: 1.64 -2.83 1.22; O 94: -2.56 1.53 1.85; O 131: 2.62 -2.37 -0.63; O 72: 0.67 -2.24 2.85; O 82: -0.51 1.41 3.43; O 76: 1.99 -0.24 -3.17; O 92: -3.76 0.40 -0.08; O 103: 0.33 -3.88 0.16; O 126: -2.73 -1.17 2.56; Ga 49: 3.32 1.78 1.21; O 142: -0.65 3.71 1.34; In 11: -1.03 1.37 -5.05", "about_this_form": ["In r²SCAN this form's highest filled level lies over the conduction edge or within 0.3 eV of it, so in a larger cell the band may take its electrons.", "Its H is bonded as at charge +1, and metals nearby trap the two further electrons. Except in Ga-rich films with no In, such forms nearly always lie over their site's form at +1 in HSE06, even with the Fermi level at the conduction edge."], "nuclei": [{"nucleus": "²H of atom 174", "is": "a hydroxyl's H", "neighbours_(and_how_many_O_each_metal_has)": "nearest O at 0.972 and 2.17 Å; its O has Ga at 1.89 Å (4 O), Ga at 1.92 Å (5 O)", "C_Q_MHz": {"r²SCAN": 0.274, "LAK": 0.274, "HSE06": 0.275}, "η": {"r²SCAN": 0.07, "LAK": 0.07, "HSE06": 0.07}}, {"nucleus": "¹⁷O of atom 75", "is": "a hydroxyl's O", "neighbours_(and_how_many_O_each_metal_has)": "Ga at 1.89 Å (4 O), Ga at 1.92 Å (5 O); H at 0.972 Å", "from_the_defect_Å": 0.97, "in_the_perfect_film": "Ga at 1.87 Å (4 O), Ga at 1.90 Å (4 O), Ga at 1.91 Å (5 O)", "moved_from_there_Å": 0.4, "in_the_perfect_film_in_r²SCAN": {"C_Q_MHz": 6.05, "η": 0.35}, "C_Q_MHz": {"r²SCAN": 8.14, "LAK": 7.83, "HSE06": 8.33}, "η": {"r²SCAN": 0.52, "LAK": 0.59, "HSE06": 0.51}}, {"nucleus": "¹¹⁵In of atom 11", "is": "a metal with a share of the trapped electrons", "neighbours": "O at 2.08, 2.22, 2.25 and 2.56 Å; nearest metal Ga at 2.68 Å", "from_the_defect_Å": 5.34, "in_the_perfect_film": "O at 2.06, 2.10, 2.13, 2.13 and 2.62 Å; nearest metal In at 3.20 Å", "moved_from_there_Å": 1.14, "s_electrons_gained_in_r²SCAN": 0.17, "in_the_perfect_film_in_r²SCAN": {"C_Q_MHz": 520, "η": 0.24}, "C_Q_MHz": {"r²SCAN": -328, "LAK": -336, "HSE06": -358}, "η": {"r²SCAN": 0.62, "LAK": 0.57, "HSE06": 0.59}}], "other_atoms_within_4_Å": {"columns": "the atom (and its neighbours), its distance from the defect in Å, C_Q in MHz in the perfect film in r²SCAN, the same here in r²SCAN, LAK and HSE06, and η here in r²SCAN", "rows": ["O 154 (InGa2) 2.16 5.75 3.89 3.57 4.12 0.59", "Ga 37 (5 O) 2.55 -11.8 8.0 8.0 8.3 0.88", "Ga 51 (4 O) 2.57 -11.7 -12.1 -12.0 -12.7 0.56", "O 149 (Ga2Zn) 2.62 5.80 4.39 4.12 4.59 0.81", "Ga 29 (4 O) 2.78 12.7 15.1 15.7 15.5 0.64", "O 167 (InGa2) 3.04 4.95 4.98 4.73 5.22 0.89", "O 121 (InGaZn) 3.05 5.07 4.92 4.53 5.13 0.48", "O 127 (InGa2Zn) 3.10 -2.13 -2.33 -2.30 -2.34 0.54", "Ga 43 (4 O) 3.39 23.1 25.9 25.9 26.7 0.44", "Zn 60 (4 O) 3.40 -11.9 17.2 17.4 17.3 0.51", "O 170 (InGa2) 3.47 4.96 5.12 4.79 5.33 0.63", "In 4 (6 O) 3.48 224 206 205 217 0.10", "Zn 62 (5 O) 3.49 20.7 23.6 24.3 23.8 0.50", "O 94 (Ga3) 3.51 4.16 3.48 3.26 3.64 0.37", "O 131 (In2GaZn) 3.59 -2.67 -2.63 -2.54 -2.67 0.56", "O 72 (InGaZn) 3.68 4.49 4.45 4.11 4.60 0.23", "O 82 (Ga3) 3.74 5.60 5.73 5.41 5.88 0.30", "O 76 (InGa2Zn, was InGaZn) 3.75 6.15 -3.00 -2.84 -3.14 0.94", "O 92 (Ga4) 3.78 2.67 2.55 2.48 -2.60 0.99", "O 103 (InGaZn2) 3.90 -0.94 -1.07 -0.94 -1.23 0.59", "O 126 (Ga2Zn) 3.93 -4.42 4.31 -4.02 4.48 0.98", "Ga 49 (4 O) 3.96 17.4 17.2 17.1 17.8 0.59", "O 142 (In3Ga) 4.00 2.57 2.68 2.57 2.74 0.94"]}, "run_times": ["r²SCAN ground state, with core levels and field gradients, in VASP, 2 runs (174 to 175 atoms): 784 to 988 s each on 16 vCPUs (AMD EPYC).", "LAK ground state, with core levels and field gradients, in VASP (175 atoms): 654 s on 16 vCPUs (Intel Xeon).", "HSE06 ground state, with core levels and field gradients, in VASP (175 atoms): 3,804 s on 16 vCPUs (Intel Xeon)."]}